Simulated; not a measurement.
{"formula": "ZnMn2O4", "space_group": "I4_1/amd", "property": "magnetic ordering temperature, exchange couplings and magnons", "method": {"name": "r²SCAN linear response, with a classical Monte Carlo", "program": "The DFT code and UppASD 6.0.2"}, "notes": ["These values belong to the calculated collinear order, which may well not be the real one, and another order would have others.", "The spins are turned slightly, with all the electrons free to relax, and the energy is mapped on E = −Σ J e·e over pairs of unit vectors, so a positive J favours parallel spins.", "The response leaves out the U with which the crystal was relaxed.", "The model leaves out anisotropy, which can hold a collinear order against a small gain.", "The Curie–Weiss temperature is much rougher than an ordering temperature, and can have the wrong sign where couplings compete.", "A coupling's neighbours are the number of such pairs that an atom of its first site has, on average.", "With the same couplings, quantum spins S would have mean-field and Curie–Weiss temperatures (S + 1)/S times as large as these classical ones.", "The remaining notes are on the crystal's structure and ground state.", "In our tests on oxides, the gap in r²SCAN with a U missed measured ones by 0.5 eV on average, and was about as often too wide as too narrow.", "r²SCAN+U can choose the wrong magnetic order, or give one to a crystal that really has none."], "caution": "Some of these results are doubtful; see the notes after them.", "values": {"neel_temperature_K": null, "mean_field_temperature_K": null, "curie_weiss_temperature_K": -257, "model_keeps_the_order": false, "magnon_bandwidth_meV": null, "mean_spins_with_what_they_induce_μB": {"Mn": 3.95}, "chief_couplings": [{"pair": "Mn–Mn", "distance_Å": 2.86, "neighbours": 2, "spins": "opposed", "J_meV": -25.6}, {"pair": "Mn–Mn", "distance_Å": 3.08, "neighbours": 4, "spins": "half opposed", "J_meV": -3.9}, {"pair": "Mn–Mn", "distance_Å": 5.08, "neighbours": 8, "spins": "half opposed", "J_meV": 0.14}, {"pair": "Mn–Mn", "distance_Å": 5.44, "neighbours": 4, "spins": "opposed", "J_meV": -0.25}, {"pair": "Mn–Mn", "distance_Å": 5.72, "neighbours": 2, "spins": "parallel", "J_meV": -0.8}, {"pair": "Mn–Mn", "distance_Å": 5.72, "neighbours": 2, "spins": "parallel", "J_meV": -0.2}, {"pair": "Mn–Mn", "distance_Å": 6.15, "neighbours": 4, "spins": "parallel", "J_meV": 0.44}, {"pair": "Mn–Mn", "distance_Å": 6.15, "neighbours": 4, "spins": "parallel", "J_meV": 0.18}]}, "measured": ["The measured magnetic order is antiferromagnetic, two-dimensional, with k = (0.526, 1, 0), down to 0.3 K, by neutron diffraction, on a single crystal and a powder (Disseler et al., Scientific Reports, 2015).", "The measured Néel temperature is 64.5 K, for two-dimensional order, by neutron diffraction, on a single crystal (Disseler et al., Scientific Reports, 2015).", "A real order can be non-collinear, or repeat over a longer distance than any of the few arrangements that are calculated.", "Measured: Curie-Weiss temperature -570 K.", "Measured: Curie-Weiss temperature -450 K.", "Measured: Curie-Weiss temperature -420 K."], "structure": {"origin_choice": 2, "cell": {"a": 5.721, "c": 9.265}, "sites": [["Zn", "4a", 0, 0.75, 0.125], ["Mn", "8d", 0, 0, 0.5], ["O", "16h", 0, 0.0237, 0.2546]], "relaxed_in": "r²SCAN+U (U = 1.7 eV on Mn)", "starting_structure": "a measured one from the Crystallography Open Database"}, "ground_state": {"method": "r²SCAN+U", "program": "dft", "energy_above_hull_meV_per_atom": 0, "magnetic_order": "antiferromagnetic"}, "notes_on_the_results": {"notes": ["In this calculation it is an insulator.", "All of one atom's couplings add up to: Mn +52.6 meV. In such a sum each counts as positive where it favours this order. The model fades them out between 7 and 14 Å, and each sum is of the faded ones, though the chief couplings are given whole. In the model, parallel spins lie 59 meV per spin above this order, with the structure held.", "Cooled in UppASD, the model ends in a spiral or canted state, 0.50 meV per spin below this order. That gain is 1.9% of the cooled state's energy. In that state the Mn–Mn pairs at 3.08 Å that are opposed in this order have a mean cosine of 0.00, and the Mn–Mn pairs at 3.08 Å that are parallel in this order have a mean cosine of 0.00.", "In a classical Monte Carlo (UppASD) the cooled state orders at 50 K, against 207 K in mean field. Since that state isn't the collinear order that was calculated, neither of its temperatures is given as a value. Couplings from small turns may not hold so far from the calculated order, so they suggest only that turning some spins would lower it.", "The response is on a k-mesh of 125 points, with a smearing of 0.05 eV.", "For Cr, Mn, Fe and Ni, r²SCAN's couplings are usually too strong (judging by Alaei et al., arXiv:2504.15764). Classical spins order too low, which partly hides that in the temperature.", "The remaining notes are on the crystal's structure and ground state.", "In its magnetic order, a distortion strains the crystal by up to 0.4%, which is averaged out in the structure that is given."]}, "run_times": {"this_property": ["r²SCAN single point (14 atoms, 5×5×5 k-mesh, spin-polarised, light settings): 11 s on 4 vCPUs (AMD EPYC).", "r²SCAN single point with exchange couplings (14 atoms, 5×5×5 k-mesh, spin-polarised): 91 s on 16 vCPUs (Intel Xeon).", "UppASD, classical Heisenberg Monte Carlo temperature scan with the model's ground state (4 spins and 588 couplings per cell, supercells of some thousands of spins): 2.0 min on 2 vCPUs (AMD EPYC).", "Together these used 29 vCPU-minutes."]}}